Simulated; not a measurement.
{"formula": "Ni6PdPt3", "space_group": "P2_1/m", "property": "electric field gradients and quadrupole couplings", "method": {"name": "r²SCAN", "program": "our DFT code", "known_error": "These runs use our DFT code's usual PAW data, as the ground state did."}, "notes": ["The gradients are for atoms at rest. Vzz is the tensor's principal value of largest size. A coupling is the size of eQVzz/h, for the isotope's tabulated quadrupole moment Q (Stone, IAEA, INDC(NDS)-0833, 2021). A site's number counts its element's sites in the structure's order.", "Spin–orbit coupling is left out, which can move the gradients at and beside Pt. In our tests it moved some heavy elements' by next to nothing, and Bi's in Bi₂Se₃ by over half.", "The gradients are those of the magnetic state, whose order, uneven filling of the orbitals or slight distortion can give a site a gradient or an asymmetry that the structure's symmetry forbids. Where it makes a site's atoms differ, the largest is given. An NQR line leaves out the hyperfine field of that order, which would split it.", "The remaining notes are on the crystal's structure and ground state.", "r²SCAN can give a metal moments that are too large, or that the real one lacks, and can choose the wrong order."], "caution": "Some of these results are doubtful; see the notes after them.", "values": {"sites": {"Ni1": {"Vzz_1e21_V_per_m2": -4.16, "asymmetry": 0.2, "isotope": "61Ni", "quadrupole_coupling_size_MHz": 16.3, "highest_NQR_line_MHz": 8.21}, "Ni2": {"Vzz_1e21_V_per_m2": -1.37, "asymmetry": 0.07, "isotope": "61Ni", "quadrupole_coupling_size_MHz": 5.36, "highest_NQR_line_MHz": 2.68}, "Ni3": {"Vzz_1e21_V_per_m2": -2.07, "asymmetry": 0.52, "isotope": "61Ni", "quadrupole_coupling_size_MHz": 8.12, "highest_NQR_line_MHz": 4.24}, "Ni4": {"Vzz_1e21_V_per_m2": -2.74, "asymmetry": 0.25, "isotope": "61Ni", "quadrupole_coupling_size_MHz": 10.7, "highest_NQR_line_MHz": 5.43}, "Ni5": {"Vzz_1e21_V_per_m2": 1.57, "asymmetry": 0.19, "isotope": "61Ni", "quadrupole_coupling_size_MHz": 6.15, "highest_NQR_line_MHz": 3.09}, "Ni6": {"Vzz_1e21_V_per_m2": -1.83, "asymmetry": 0.56, "isotope": "61Ni", "quadrupole_coupling_size_MHz": 7.18, "highest_NQR_line_MHz": 3.78}, "Pd": {"Vzz_1e21_V_per_m2": -1.87, "asymmetry": 0.41, "isotope": "105Pd", "quadrupole_coupling_size_MHz": 29.9, "highest_NQR_line_MHz": 8.69}, "Pt1": {"Vzz_1e21_V_per_m2": -3.62, "asymmetry": 0.86, "Vzz_axis": "towards a neighbouring Ni"}, "Pt2": {"Vzz_1e21_V_per_m2": 3.3, "asymmetry": 0.97, "Vzz_axis": "at 17° to its shortest bond (to Ni)"}, "Pt3": {"Vzz_1e21_V_per_m2": 3.37, "asymmetry": 0.06, "Vzz_axis": "at 18° to its shortest bond (to Ni)"}}}, "structure": {"cell": {"a": 6.973, "b": 4.253, "c": 9.147, "beta": 110.54}, "sites": [["Ni", "2e", 0.0032, 0.25, 0.174], ["Ni", "2e", 0.0102, 0.25, 0.6722], ["Ni", "2e", 0.1985, 0.25, 0.9687], ["Ni", "2e", 0.3983, 0.25, 0.7656], ["Ni", "2e", 0.6126, 0.25, 0.5693], ["Ni", "2e", 0.8105, 0.25, 0.3707], ["Pd", "2e", 0.6102, 0.25, 0.0716], ["Pt", "2e", 0.1979, 0.25, 0.4731], ["Pt", "2e", 0.4162, 0.25, 0.2766], ["Pt", "2e", 0.8141, 0.25, 0.8685]], "relaxed_in": "r²SCAN", "starting_structure": "a calculated one from the Alexandria database"}, "ground_state": {"method": "r²SCAN", "program": "our DFT code", "energy_above_hull_meV_per_atom": 49, "magnetic_order": "ferromagnetic"}, "notes_on_the_results": {"notes": ["By Löwdin's projections in our DFT code, Pt1's d orbitals hold 9.08 electrons, and dxy + dx²−y² − (dxz + dyz)/2 − dz² is +0.02, with z along the axis of Vzz; Pt2's d orbitals hold 9.05 electrons, and dxy + dx²−y² − (dxz + dyz)/2 − dz² is −0.01, with z along the axis of Vzz; Pt3's d orbitals hold 9.06 electrons, and dxy + dx²−y² − (dxz + dyz)/2 − dz² is 0.00, with z along the axis of Vzz. These counts move charge from anions to cations, so they compare only between sites with like neighbours, and to about 0.03 electron. A positive imbalance makes Vzz more positive, but uneven p orbitals, which aren't counted, often outweigh it.", "The gradient at Pd, Pt1, Pt2 and Pt3 is what is left of large parts that cancel. In our repeats of gradients over 0.3 × 10²¹ V/m² that passed our other checks, our DFT code's and VASP's sizes differed by over a quarter at 3 of 36 sites of Pd.", "The gradient at Ni1, Ni2, Ni3, Ni4, Ni5 and Ni6 is less sure than the known error says. In our repeats of gradients over 0.3 × 10²¹ V/m² that passed our other checks, our DFT code's and VASP's sizes differed by over a quarter at 17 of 48 sites of Ni, against 4% of the sites of most other elements.", "At Ni1, Ni2, Ni3, Ni4, Ni5, Ni6 and Pd, a coarser mesh of k-points may change the gradient by up to a quarter, or by 0.04 × 10²¹ V/m² where it is small.", "We haven't compared a gradient at Pt1, Pt2 and Pt3 with measurement, so the known error doesn't cover it.", "Where the asymmetry is near 1, Vzz's sign and axis say little."]}, "run_times": {"this_property": ["Our DFT code, r²SCAN single point with electric field gradients (20 atoms, 700 k-points, spin-polarised): 3.0 min on 16 vCPUs (Intel Xeon).", "Our DFT code, r²SCAN single point with electric field gradients on a coarser k-mesh as a check (20 atoms, 360 k-points, spin-polarised): 4.6 min on 16 vCPUs (Intel Xeon).", "Our DFT code, r²SCAN single point (20 atoms, 360 k-points, spin-polarised): 3.8 min on 16 vCPUs (Intel Xeon).", "Together these used 3.0 vCPU-hours."]}}